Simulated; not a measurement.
{"material": "TiRh₃ on AlP(001)", "family": "metallic compounds on III–V and II–VI semiconductors", "design": {"semiconductor": "AlP", "face": "(001)", "contact": "TiRh3"}, "name": "TiRh₃ on AlP(001)", "semiconductor": "AlP", "semiconductor_face": "(001)", "contact": "TiRh3", "contact_structure": "relaxed from COD 1537861", "contact_space_group": "Pm-3m", "spin": "none, so any magnetic order is left out", "terminating_element": null, "segregated_element": null, "method": "Periodic cells of alternating semiconductor and contact, each with two interfaces and its own orientation of the contact, which takes the strain. The learned potential PET-MAD chose each cell's endings and arrangement. Our DFT code then relaxed all but the semiconductor's middle in r²SCAN (PAW, 480 eV). A barrier joins r²SCAN's Fermi level to the bulk's HSE06 band edges through the electrostatic potential in that middle, with spin–orbit coupling in the valence edge. It and the interface energy are means of the cell's two interfaces. The interface energy is against the bulk semiconductor and the strained contact, whose strain energy is the learned potential's, at the chemical potentials given, which are in the middle of any range that is left free, and against the pure element for any added atoms. That with no reservoir has each cell at the potentials that favour it least, of those that the two crystals allow. A relaxation has settled once its forces are under 0.12 eV/Å and the next step promises under 0.03 eV, or once they are under 0.35 eV/Å and two steps have gained under 0.03 eV.", "check_against_measurements": {"summary": "This method failed its comparison with measurements on such contacts. Against 47 published barriers of cleanly laid contacts on III–V crystals, nearly all pure metals and two on an antimony-covered face, it was 0.30 eV off (root mean square), and 0.19 eV too low on average. The difference between two contacts on one crystal was 0.22 eV off, which is worse than the 0.17 eV of predicting none, though the difference between two semiconductors under one metal did beat that. These compounds, the ordered alloys and interface energies are unchecked. So these values are this method's, and aren't known to be a real contact's.", "properties": {}}, "notes": ["every interface is clean and at 0 K; the search lets the outer 3 to 4 Å of each crystal mix, which for a reactive metal can take up most or all of the contact, as that may be only 11 Å thick", "the search is short and can miss the lowest arrangement, and the barriers have no image lowering or band bending", "the k-mesh is shifted to leave out the zone's centre, so states at a band's very edge aren't sampled; a negative barrier means that the Fermi level lies in the band, and its size is rough", "VASP supplied the band edges' small steps from the k-mesh to the true extrema, and the spin–orbit shift"], "caution": "Some of these results are doubtful; see the notes after them.", "electron_barrier_eV": 0.7, "hole_barrier_eV": 1.55, "hse06_band_gap_eV": 2.26, "interface_energy_J_per_m2": 0.12, "interface_energy_with_no_reservoir_J_per_m2": 0.51, "values_are": "means over the cells", "cells_without_a_result": 0, "barrier_standard_error_eV": 0.1, "barrier_standard_error_is": "from the 0.14 eV by which such a contact's cells usually scatter", "chemical_potentials_against_the_elements_eV": {"Al": -0.75, "P": -0.75, "Ti": -1.35, "Rh": -0.45}, "cells": [{"contact_face": "(100)", "contact_strains_percent": [1.3, 1.3], "area_angstrom2": 59.9, "formula": "Al32P36Rh48Ti16", "electron_barrier_eV": 0.69, "hole_barrier_eV": 1.57, "interface_energy_J_per_m2": 0.03, "k_mesh": [4, 4, 1], "largest_force_eV_per_angstrom": 0.072, "relaxation_settled": true, "thickest_mixed_layer_angstrom": 0.0, "contact_atoms": 64, "contact_atoms_over_3.6_angstrom_from_the_semiconductors": 40, "structure_from_the_learned_potential": {"lattice_angstrom": [[7.738, 0.0, 0.0], [0.0, 7.738, 0.0], [1.934, -3.872, 38.055]], "species": ["Rh", "Rh", "Rh", "Rh", "Ti", "Ti", "Ti", "Ti", "Rh", "Rh", "Rh", "Rh", "Rh", "Rh", "Rh", "Rh", "P", "P", "P", "P", "Al", "Al", "Al", "Al", "P", "P", "P", "P", "Al", "Al", "Al", "Al", "P", "P", "P", "P", "Al", "Al", "Al", "Al", "P", "P", "P", "P", "Al", "Al", "Al", "Al", "P", "P", "P", "P", "Al", "Al", "Al", "Al", "P", "P", "P", "P", "Al", "Al", "Al", "Al", "P", "P", "P", "P", "Al", "Al", "Al", "Al", "P", "P", "P", "P", "Al", "Al", "Al", "Al", "P", "P", "P", "P", "Rh", "Rh", "Rh", "Rh", "Ti", "Ti", "Ti", "Ti", "Rh", "Rh", "Rh", "Rh", "Rh", "Rh", "Rh", "Rh", "Ti", "Ti", "Ti", "Ti", "Rh", "Rh", "Rh", "Rh", "Rh", "Rh", "Rh", "Rh", "Rh", "Rh", "Rh", "Rh", "Ti", "Ti", "Ti", "Ti", "Rh", "Rh", "Rh", "Rh", "Rh", "Rh", "Rh", "Rh", "Rh", "Rh", "Rh", "Rh"], "cartesian_positions_angstrom": [[0.002, 1.932, -13.492], [3.872, 1.932, -13.492], [3.872, 5.802, -13.492], [0.002, 5.802, -13.492], [5.807, 7.736, -13.451], [1.937, 3.866, -13.451], [5.807, 3.867, -13.451], [1.937, 7.736, -13.451], [3.872, 7.735, -11.55], [0.003, 3.866, -11.55], [0.003, 7.735, -11.55], [3.872, 3.866, -11.55], [5.806, 1.931, -11.516], [5.806, 5.8, -11.516], [1.937, 5.8, -11.516], [1.937, 1.931, -11.516], [0.002, 5.8, -10.306], [3.871, 5.8, -10.306], [0.002, 1.931, -10.306], [3.871, 1.931, -10.306], [5.807, 1.937, -8.874], [5.807, 5.806, -8.874], [1.938, 1.937, -8.874], [1.937, 5.806, -8.875], [5.804, 3.872, -7.527], [1.934, 3.872, -7.527], [1.934, 7.741, -7.527], [5.804, 7.741, -7.527], [3.869, 3.87, -6.151], [3.869, 0.0, -6.151], [0.0, 3.87, -6.151], [0.0, 0.0, -6.151], [3.869, 5.804, -4.788], [3.869, 1.935, -4.788], [0.0, 5.804, -4.788], [0.0, 1.935, -4.788], [5.804, 1.935, -3.42], [5.804, 5.804, -3.42], [1.935, 1.935, -3.42], [1.935, 5.804, -3.42], [5.804, 3.869, -2.052], [5.804, 0.0, -2.052], [1.935, 3.869, -2.052], [1.935, 0.0, -2.052], [0.0, 0.0, -0.684], [0.0, 3.869, -0.684], [3.869, 0.0, -0.684], [3.869, 3.869, -0.684], [0.0, 1.935, 0.684], [0.0, 5.804, 0.684], [3.869, 1.935, 0.684], [3.869, 5.804, 0.684], [1.935, 5.804, 2.052], [1.935, 1.935, 2.052], [5.804, 5.804, 2.052], [5.804, 1.935, 2.052], [1.935, 0.0, 3.42], [1.935, 3.869, 3.42], [5.804, 0.0, 3.42], [5.804, 3.869, 3.42], [3.869, 3.869, 4.788], [3.869, 0.0, 4.788], [7.738, 3.869, 4.788], [7.738, 0.0, 4.788], [3.869, 5.803, 6.166], [3.869, 1.934, 6.166], [7.738, 5.804, 6.166], [7.738, 1.934, 6.166], [5.804, 5.803, 7.526], [5.804, 1.934, 7.526], [1.934, 1.934, 7.527], [1.934, 5.803, 7.527], [5.805, 3.868, 8.908], [5.804, -0.001, 8.908], [1.935, 3.868, 8.908], [1.935, 7.738, 8.908], [3.87, 3.867, 10.259], [7.739, 3.867, 10.26], [0.001, 7.736, 10.259], [3.87, 7.736, 10.259], [7.738, 5.8, 11.696], [3.869, 1.931, 11.696], [7.738, 1.931, 11.696], [3.869, 5.8, 11.696], [1.934, 1.93, 13.143], [5.803, 5.8, 13.143], [1.934, 5.8, 13.143], [5.803, 1.93, 13.143], [3.871, 3.865, 13.402], [7.74, 7.734, 13.402], [3.872, 7.734, 13.402], [0.003, 3.865, 13.402], [0.001, 1.93, 15.082], [0.001, 5.799, 15.082], [3.87, 1.93, 15.082], [3.87, 5.799, 15.082], [1.934, 7.733, 15.093], [5.803, 3.864, 15.093], [1.934, 3.864, 15.093], [5.804, 7.733, 15.093], [0.002, 7.734, 17.047], [0.001, 3.865, 17.047], [3.87, 7.734, 17.047], [3.871, 3.864, 17.047], [1.936, 1.93, 16.997], [1.936, 5.8, 16.997], [5.805, 1.93, 16.997], [5.805, 5.8, 16.997], [1.936, 7.733, 18.894], [1.936, 3.864, 18.894], [5.805, 7.733, 18.894], [5.805, 3.864, 18.894], [0.002, 1.931, 18.898], [0.002, 5.8, 18.898], [3.871, 1.931, 18.898], [3.871, 5.8, 18.898], [0.002, 7.734, 20.802], [0.002, 3.865, 20.802], [3.871, 7.734, 20.802], [3.871, 3.864, 20.802], [1.936, 1.931, 20.791], [1.936, 5.8, 20.791], [5.805, 1.93, 20.791], [5.805, 5.8, 20.791], [1.936, 7.734, 22.674], [1.936, 3.864, 22.674], [5.805, 7.734, 22.674], [5.805, 3.864, 22.674], [0.002, 1.931, 22.682], [0.002, 5.8, 22.682], [3.872, 1.931, 22.682], [3.872, 5.8, 22.681]]}, "structure_relaxed_in_r2scan": {"lattice_angstrom": [[7.738, 0.0, 0.0], [0.0, 7.738, 0.0], [1.932, -3.87, 37.991]], "species": ["Rh", "Rh", "Rh", "Rh", "Ti", "Ti", "Ti", "Ti", "Rh", "Rh", "Rh", "Rh", "Rh", "Rh", "Rh", "Rh", "P", "P", "P", "P", "Al", "Al", "Al", "Al", "P", "P", "P", "P", "Al", "Al", "Al", "Al", "P", "P", "P", "P", "Al", "Al", "Al", "Al", "P", "P", "P", "P", "Al", "Al", "Al", "Al", "P", "P", "P", "P", "Al", "Al", "Al", "Al", "P", "P", "P", "P", "Al", "Al", "Al", "Al", "P", "P", "P", "P", "Al", "Al", "Al", "Al", "P", "P", "P", "P", "Al", "Al", "Al", "Al", "P", "P", "P", "P", "Rh", "Rh", "Rh", "Rh", "Ti", "Ti", "Ti", "Ti", "Rh", "Rh", "Rh", "Rh", "Rh", "Rh", "Rh", "Rh", "Ti", "Ti", "Ti", "Ti", "Rh", "Rh", "Rh", "Rh", "Rh", "Rh", "Rh", "Rh", "Rh", "Rh", "Rh", "Rh", "Ti", "Ti", "Ti", "Ti", "Rh", "Rh", "Rh", "Rh", "Rh", "Rh", "Rh", "Rh", "Rh", "Rh", "Rh", "Rh"], "cartesian_positions_angstrom": [[0.002, 1.93, -13.487], [3.871, 1.93, -13.487], [3.871, 5.8, -13.487], [0.002, 5.8, -13.487], [5.805, 7.734, -13.444], [1.936, 3.865, -13.444], [5.805, 3.865, -13.444], [1.936, 7.734, -13.444], [3.871, 7.734, -11.591], [0.002, 3.865, -11.591], [0.002, 7.734, -11.591], [3.871, 3.865, -11.591], [5.806, 1.931, -11.516], [5.806, 5.8, -11.516], [1.936, 5.8, -11.516], [1.936, 1.931, -11.516], [0.002, 5.799, -10.321], [3.871, 5.799, -10.321], [0.002, 1.93, -10.321], [3.871, 1.93, -10.321], [5.806, 1.934, -8.886], [5.806, 5.803, -8.886], [1.936, 1.934, -8.886], [1.936, 5.803, -8.886], [5.804, 3.869, -7.534], [1.935, 3.869, -7.534], [1.935, 7.738, -7.534], [5.804, 7.738, -7.534], [3.87, 3.869, -6.161], [3.87, -0.0, -6.161], [0.0, 3.869, -6.162], [0.0, -0.0, -6.162], [3.869, 5.804, -4.788], [3.869, 1.935, -4.788], [0.0, 5.804, -4.788], [0.0, 1.935, -4.788], [5.804, 1.935, -3.42], [5.804, 5.804, -3.42], [1.935, 1.935, -3.42], [1.935, 5.804, -3.42], [5.804, 3.869, -2.052], [5.804, 0.0, -2.052], [1.935, 3.869, -2.052], [1.935, 0.0, -2.052], [0.0, 0.0, -0.684], [0.0, 3.869, -0.684], [3.869, 0.0, -0.684], [3.869, 3.869, -0.684], [0.0, 1.935, 0.684], [0.0, 5.804, 0.684], [3.869, 1.935, 0.684], [3.869, 5.804, 0.684], [1.935, 5.804, 2.052], [1.935, 1.935, 2.052], [5.804, 5.804, 2.052], [5.804, 1.935, 2.052], [1.935, 0.0, 3.42], [1.935, 3.869, 3.42], [5.804, 0.0, 3.42], [5.804, 3.869, 3.42], [3.869, 3.869, 4.788], [3.869, 0.0, 4.788], [7.738, 3.869, 4.788], [7.738, 0.0, 4.788], [3.868, 5.804, 6.164], [3.868, 1.934, 6.164], [7.738, 5.804, 6.164], [7.738, 1.934, 6.164], [5.803, 5.802, 7.542], [5.803, 1.933, 7.542], [1.934, 1.933, 7.542], [1.934, 5.802, 7.542], [5.802, 3.867, 8.916], [5.802, -0.002, 8.916], [1.933, 3.867, 8.916], [1.933, 7.736, 8.916], [3.868, 3.866, 10.277], [7.737, 3.866, 10.277], [-0.002, 7.735, 10.277], [3.868, 7.735, 10.277], [7.738, 5.8, 11.696], [3.868, 1.931, 11.696], [7.738, 1.931, 11.696], [3.868, 5.8, 11.696], [1.934, 1.93, 13.146], [5.803, 5.799, 13.146], [1.934, 5.8, 13.146], [5.803, 1.93, 13.146], [3.868, 3.865, 13.441], [7.737, 7.734, 13.441], [3.868, 7.734, 13.441], [-0.001, 3.865, 13.441], [-0.001, 1.93, 15.089], [-0.001, 5.799, 15.089], [3.868, 1.93, 15.089], [3.868, 5.799, 15.089], [1.933, 7.734, 15.09], [5.803, 3.865, 15.091], [1.933, 3.865, 15.09], [5.803, 7.734, 15.09], [-0.001, 7.734, 17.078], [-0.001, 3.864, 17.078], [3.868, 7.734, 17.078], [3.868, 3.864, 17.078], [1.934, 1.93, 16.996], [1.934, 5.799, 16.996], [5.803, 1.93, 16.996], [5.803, 5.799, 16.996], [1.934, 7.734, 18.884], [1.934, 3.864, 18.884], [5.803, 7.734, 18.884], [5.803, 3.864, 18.884], [-0.001, 1.93, 18.88], [-0.001, 5.799, 18.88], [3.868, 1.93, 18.88], [3.868, 5.799, 18.88], [-0.001, 7.733, 20.786], [-0.001, 3.864, 20.786], [3.868, 7.733, 20.786], [3.868, 3.864, 20.786], [1.934, 1.93, 20.764], [1.934, 5.799, 20.764], [5.803, 1.93, 20.764], [5.803, 5.799, 20.764], [1.933, 7.733, 22.643], [1.933, 3.864, 22.643], [5.803, 7.733, 22.643], [5.803, 3.864, 22.643], [-0.001, 1.93, 22.649], [-0.001, 5.799, 22.649], [3.868, 1.93, 22.649], [3.868, 5.799, 22.649]]}}, {"contact_face": "(100)", "contact_strains_percent": [1.3, 1.3], "area_angstrom2": 74.9, "formula": "Al46P49Rh51Ti16", "electron_barrier_eV": 0.72, "hole_barrier_eV": 1.54, "interface_energy_J_per_m2": 0.21, "k_mesh": [4, 4, 1], "largest_force_eV_per_angstrom": 0.034, "relaxation_settled": true, "thickest_mixed_layer_angstrom": 2.3, "contact_atoms": 67, "contact_atoms_over_3.6_angstrom_from_the_semiconductors": 29, "structure_from_the_learned_potential": {"lattice_angstrom": [[3.869, 7.738, 0.0], [-7.738, 3.869, 0.0], [2.658, -1.418, 37.947]], "species": ["Ti", "Ti", "Ti", "Rh", "Rh", "Rh", "Ti", "Rh", "Ti", "Rh", "P", "P", "Rh", "Rh", "Rh", "Rh", "Rh", "P", "Rh", "Rh", "Rh", "P", "Ti", "Al", "Al", "Al", "Al", "Al", "P", "P", "P", "P", "P", "Al", "Al", "Al", "Al", "Al", "P", "P", "P", "P", "P", "Al", "Al", "Al", "Al", "Al", "P", "P", "P", "P", "P", "Al", "Al", "Al", "Al", "Al", "P", "P", "P", "P", "P", "Al", "Al", "Al", "Al", "Al", "P", "P", "P", "P", "P", "Al", "Al", "Al", "Al", "Al", "P", "P", "P", "P", "P", "Al", "Al", "Al", "Al", "Al", "P", "P", "P", "P", "P", "Al", "Al", "Al", "Al", "Al", "P", "P", "P", "P", "P", "Al", "Al", "Al", "Al", "Al", "Rh", "Rh", "P", "Rh", "Rh", "P", "Rh", "Rh", "P", "P", "Al", "Rh", "Rh", "P", "Rh", "Rh", "Rh", "Ti", "Rh", "Ti", "Rh", "Ti", "Ti", "Ti", "Rh", "Rh", "Rh", "Rh", "Rh", "Rh", "Rh", "Rh", "Rh", "Rh", "Ti", "Ti", "Ti", "Ti", "Ti", "Rh", "Rh", "Rh", "Rh", "Rh", "Rh", "Rh", "Rh", "Rh", "Rh", "Rh", "Rh", "Rh", "Rh", "Rh"], "cartesian_positions_angstrom": [[-7.056, 4.61, -15.993], [-3.829, 6.959, -15.94], [-1.451, 3.688, -15.938], [-3.477, 9.61, -15.871], [-1.221, 6.496, -15.821], [1.203, 3.448, -15.84], [1.48, 6.103, -15.829], [-1.989, 1.094, -15.78], [-0.785, 9.295, -15.771], [-4.259, 4.456, -15.697], [-2.49, 5.16, -14.132], [-5.666, 5.94, -14.131], [-0.297, 2.198, -13.934], [0.379, 7.641, -13.904], [-0.087, 4.985, -13.902], [3.098, 7.187, -13.903], [-3.024, 2.891, -13.829], [-2.949, 9.406, -13.72], [-5.062, 8.18, -13.617], [-5.756, 3.653, -13.567], [-2.22, 7.361, -13.389], [-1.985, 1.121, -12.701], [1.735, 6.172, -12.168], [0.6, 3.579, -11.981], [-4.152, 3.748, -11.752], [-7.349, 3.966, -11.719], [-0.595, 7.809, -11.611], [-3.788, 7.677, -11.557], [0.054, 5.73, -10.379], [-3.879, 5.683, -10.298], [-3.945, 9.737, -10.289], [0.146, 1.966, -10.258], [-0.13, 9.676, -10.203], [-1.927, 1.941, -8.994], [-1.926, 5.748, -8.97], [-5.738, 5.791, -8.832], [1.908, 5.827, -8.856], [-2.013, 9.712, -8.827], [-1.947, 7.699, -7.576], [-1.913, 3.85, -7.566], [1.926, 7.784, -7.547], [-5.782, 7.75, -7.512], [-5.821, 3.878, -7.454], [-0.013, 7.745, -6.171], [-3.846, 3.866, -6.152], [-3.852, 7.734, -6.149], [-0.03, 0.007, -6.135], [0.006, 3.866, -6.159], [0.0, 9.673, -4.788], [-3.869, 5.804, -4.788], [-3.869, 9.673, -4.788], [0.0, 1.935, -4.788], [0.0, 5.804, -4.788], [1.935, 5.804, -3.42], [-1.935, 1.935, -3.42], [-1.935, 5.804, -3.42], [-1.935, 9.673, -3.42], [-5.804, 5.804, -3.42], [1.935, 7.738, -2.052], [-1.935, 3.869, -2.052], [-1.935, 7.738, -2.052], [-5.804, 3.869, -2.052], [1.935, 3.869, -2.052], [-3.869, 7.738, -0.684], [0.0, 0.0, -0.684], [0.0, 3.869, -0.684], [0.0, 7.738, -0.684], [-3.869, 3.869, -0.684], [-3.869, 9.673, 0.684], [0.0, 1.935, 0.684], [0.0, 5.804, 0.684], [-3.869, 1.935, 0.684], [-3.869, 5.804, 0.684], [-1.935, 5.804, 2.052], [-1.935, 9.673, 2.052], [-5.804, 5.804, 2.052], [1.935, 5.804, 2.052], [-1.935, 1.935, 2.052], [-1.935, 7.738, 3.42], [-5.804, 3.869, 3.42], [1.935, 3.869, 3.42], [1.935, 7.738, 3.42], [-1.935, 3.869, 3.42], [0.0, 3.869, 4.788], [0.0, 7.738, 4.788], [-3.869, 3.869, 4.788], [-3.869, 7.738, 4.788], [0.0, 0.0, 4.788], [-0.042, 5.801, 6.167], [-3.856, 1.934, 6.148], [-3.913, 5.815, 6.182], [-3.847, 9.68, 6.169], [0.049, 1.922, 6.16], [-1.894, 1.9, 7.464], [-1.898, 9.654, 7.552], [1.921, 5.791, 7.478], [-1.994, 5.784, 7.538], [-5.812, 5.802, 7.61], [-2.031, 3.812, 8.809], [1.974, 7.72, 8.84], [-1.915, 7.715, 8.884], [-5.697, 3.854, 9.06], [1.857, 3.9, 8.944], [-0.2, 4.284, 10.173], [-3.865, 11.111, 10.174], [-3.981, 8.049, 10.333], [0.199, 7.931, 10.393], [-3.69, 3.372, 10.45], [-1.834, 9.352, 10.641], [0.865, 2.671, 11.718], [-1.118, 5.958, 11.723], [-5.841, 4.019, 11.837], [-4.25, 9.768, 12.228], [-1.326, 2.921, 12.189], [-2.814, 7.32, 12.379], [-3.293, 1.779, 12.353], [-4.711, 5.961, 12.401], [1.594, 4.684, 12.467], [-0.645, 0.637, 12.582], [0.757, 6.79, 12.584], [-2.794, 4.576, 12.568], [-1.95, 9.627, 12.938], [-0.889, 8.256, 14.444], [-1.604, 2.758, 14.435], [-3.108, 11.216, 14.429], [1.123, 2.436, 14.521], [-3.995, 5.959, 14.56], [-1.185, 5.588, 14.58], [1.54, 5.113, 14.629], [-4.263, 3.258, 14.644], [-3.58, 8.558, 14.764], [1.754, 7.814, 14.78], [-1.989, 9.77, 16.448], [-0.424, 1.263, 16.352], [-2.756, 4.358, 16.386], [-5.12, 7.428, 16.465], [0.293, 6.683, 16.454], [-3.186, 1.663, 16.428], [-5.498, 4.735, 16.387], [-0.081, 3.954, 16.348], [-2.361, 7.053, 16.44], [3.058, 6.309, 16.465], [-4.318, 3.192, 18.338], [1.055, 2.419, 18.33], [-1.222, 5.492, 18.363], [-3.553, 8.621, 18.338], [1.896, 7.853, 18.343], [-0.824, 8.241, 18.354], [-7.045, 3.608, 18.341], [-1.606, 2.788, 18.313], [-3.93, 5.878, 18.314], [1.473, 5.13, 18.324], [-2.033, 9.773, 20.23], [-0.487, 1.264, 20.292], [-2.762, 4.355, 20.213], [-5.092, 7.448, 20.192], [0.346, 6.672, 20.231], [-3.138, 1.652, 20.274], [-5.482, 4.731, 20.202], [-0.07, 3.957, 20.206], [-2.385, 7.056, 20.204], [3.007, 6.294, 20.264]]}, "structure_relaxed_in_r2scan": {"lattice_angstrom": [[3.869, 7.738, 0.0], [-7.738, 3.869, 0.0], [2.646, -1.406, 37.916]], "species": ["Ti", "Ti", "Ti", "Rh", "Rh", "Rh", "Ti", "Rh", "Ti", "Rh", "P", "P", "Rh", "Rh", "Rh", "Rh", "Rh", "P", "Rh", "Rh", "Rh", "P", "Ti", "Al", "Al", "Al", "Al", "Al", "P", "P", "P", "P", "P", "Al", "Al", "Al", "Al", "Al", "P", "P", "P", "P", "P", "Al", "Al", "Al", "Al", "Al", "P", "P", "P", "P", "P", "Al", "Al", "Al", "Al", "Al", "P", "P", "P", "P", "P", "Al", "Al", "Al", "Al", "Al", "P", "P", "P", "P", "P", "Al", "Al", "Al", "Al", "Al", "P", "P", "P", "P", "P", "Al", "Al", "Al", "Al", "Al", "P", "P", "P", "P", "P", "Al", "Al", "Al", "Al", "Al", "P", "P", "P", "P", "P", "Al", "Al", "Al", "Al", "Al", "Rh", "Rh", "P", "Rh", "Rh", "P", "Rh", "Rh", "P", "P", "Al", "Rh", "Rh", "P", "Rh", "Rh", "Rh", "Ti", "Rh", "Ti", "Rh", "Ti", "Ti", "Ti", "Rh", "Rh", "Rh", "Rh", "Rh", "Rh", "Rh", "Rh", "Rh", "Rh", "Ti", "Ti", "Ti", "Ti", "Ti", "Rh", "Rh", "Rh", "Rh", "Rh", "Rh", "Rh", "Rh", "Rh", "Rh", "Rh", "Rh", "Rh", "Rh", "Rh"], "cartesian_positions_angstrom": [[-7.02, 4.616, -16.02], [-3.806, 6.944, -15.928], [-1.446, 3.683, -15.951], [-3.48, 9.624, -15.876], [-1.197, 6.506, -15.818], [1.182, 3.443, -15.811], [1.48, 6.099, -15.839], [-1.969, 1.09, -15.785], [-0.755, 9.286, -15.779], [-4.205, 4.401, -15.685], [-2.444, 5.103, -14.114], [-5.646, 5.941, -14.149], [-0.276, 2.134, -13.891], [0.392, 7.645, -13.91], [-0.08, 4.991, -13.892], [3.084, 7.168, -13.919], [-2.999, 2.829, -13.808], [-2.95, 9.349, -13.75], [-5.046, 8.181, -13.632], [-5.791, 3.603, -13.623], [-2.231, 7.314, -13.389], [-1.958, 1.07, -12.655], [1.75, 6.183, -12.094], [0.596, 3.583, -11.992], [-4.168, 3.751, -11.786], [-7.369, 3.997, -11.731], [-0.613, 7.807, -11.623], [-3.808, 7.677, -11.544], [0.047, 5.749, -10.343], [-3.884, 5.676, -10.298], [-3.934, 9.745, -10.282], [0.142, 1.98, -10.257], [-0.128, 9.68, -10.223], [-1.932, 1.944, -9.007], [-1.939, 5.75, -8.96], [-5.74, 5.799, -8.838], [1.91, 5.846, -8.854], [-1.999, 9.714, -8.832], [-1.957, 7.704, -7.57], [-1.917, 3.846, -7.563], [1.93, 7.793, -7.543], [-5.783, 7.76, -7.516], [-5.817, 3.882, -7.46], [-0.016, 7.745, -6.178], [-3.847, 3.865, -6.159], [-3.859, 7.736, -6.152], [-0.023, 0.008, -6.142], [0.005, 3.865, -6.166], [0.0, 9.673, -4.788], [-3.869, 5.804, -4.788], [-3.869, 9.673, -4.788], [0.0, 1.935, -4.788], [0.0, 5.804, -4.788], [1.935, 5.804, -3.42], [-1.935, 1.935, -3.42], [-1.935, 5.804, -3.42], [-1.935, 9.673, -3.42], [-5.804, 5.804, -3.42], [1.935, 7.738, -2.052], [-1.935, 3.869, -2.052], [-1.935, 7.738, -2.052], [-5.804, 3.869, -2.052], [1.935, 3.869, -2.052], [-3.869, 7.738, -0.684], [0.0, 0.0, -0.684], [0.0, 3.869, -0.684], [0.0, 7.738, -0.684], [-3.869, 3.869, -0.684], [-3.869, 9.673, 0.684], [0.0, 1.935, 0.684], [0.0, 5.804, 0.684], [-3.869, 1.935, 0.684], [-3.869, 5.804, 0.684], [-1.935, 5.804, 2.052], [-1.935, 9.673, 2.052], [-5.804, 5.804, 2.052], [1.935, 5.804, 2.052], [-1.935, 1.935, 2.052], [-1.935, 7.738, 3.42], [-5.804, 3.869, 3.42], [1.935, 3.869, 3.42], [1.935, 7.738, 3.42], [-1.935, 3.869, 3.42], [0.0, 3.869, 4.788], [0.0, 7.738, 4.788], [-3.869, 3.869, 4.788], [-3.869, 7.738, 4.788], [0.0, 0.0, 4.788], [-0.043, 5.797, 6.151], [-3.865, 1.934, 6.164], [-3.911, 5.809, 6.171], [-3.848, 9.679, 6.171], [0.05, 1.927, 6.15], [-1.887, 1.905, 7.464], [-1.909, 9.636, 7.578], [1.91, 5.791, 7.47], [-1.988, 5.768, 7.527], [-5.812, 5.815, 7.603], [-2.019, 3.814, 8.83], [1.968, 7.721, 8.83], [-1.958, 7.666, 8.888], [-5.722, 3.87, 9.043], [1.836, 3.914, 8.928], [-0.189, 4.244, 10.222], [-3.879, 11.106, 10.165], [-3.992, 8.005, 10.297], [0.222, 7.998, 10.399], [-3.72, 3.365, 10.426], [-1.838, 9.303, 10.599], [0.884, 2.642, 11.749], [-1.082, 6.012, 11.816], [-5.835, 3.978, 11.783], [-4.251, 9.745, 12.216], [-1.309, 2.883, 12.221], [-2.821, 7.346, 12.37], [-3.325, 1.837, 12.402], [-4.706, 5.906, 12.408], [1.626, 4.647, 12.47], [-0.639, 0.614, 12.57], [0.842, 6.805, 12.541], [-2.724, 4.608, 12.516], [-1.951, 9.631, 12.942], [-0.867, 8.224, 14.418], [-1.637, 2.786, 14.445], [-3.119, 11.216, 14.395], [1.11, 2.44, 14.564], [-3.951, 5.964, 14.529], [-1.193, 5.577, 14.638], [1.552, 5.14, 14.599], [-4.284, 3.281, 14.645], [-3.571, 8.568, 14.784], [1.759, 7.856, 14.788], [-1.979, 9.776, 16.427], [-0.42, 1.27, 16.336], [-2.76, 4.367, 16.389], [-5.112, 7.44, 16.437], [0.298, 6.696, 16.439], [-3.188, 1.685, 16.402], [-5.498, 4.744, 16.353], [-0.065, 3.957, 16.327], [-2.359, 7.056, 16.424], [3.061, 6.32, 16.438], [-4.314, 3.198, 18.34], [1.064, 2.435, 18.321], [-1.209, 5.503, 18.341], [-3.541, 8.632, 18.327], [1.894, 7.856, 18.331], [-0.824, 8.249, 18.329], [-7.034, 3.612, 18.308], [-1.607, 2.796, 18.304], [-3.924, 5.901, 18.301], [1.49, 5.148, 18.312], [-2.034, 9.785, 20.196], [-0.482, 1.276, 20.273], [-2.744, 4.366, 20.212], [-5.081, 7.448, 20.165], [0.339, 6.68, 20.226], [-3.132, 1.659, 20.254], [-5.482, 4.743, 20.176], [-0.059, 3.975, 20.181], [-2.373, 7.054, 20.199], [3.008, 6.301, 20.231]]}}], "notes_on_the_results": {"notes": ["in cells 1 and 2 the two interfaces together are rich in the semiconductor's anions, as the search could choose among a face's endings and add atoms; a real contact with fewer to draw on could have another barrier", "in 1 of its 2 cells the two crystals have mixed, so the interface isn't abrupt: the barrier there is that of the mixed layer found, and not of the contact's own crystal and face, and the interface energy includes the heat of that reaction, as far as this thin cell and short search let it go", "the search could add or remove atoms at the chemical potentials given, as if from a reservoir, and the interface energy includes what that gained; had the two crystals been their only source, with pure elements left over, the same cells would give 0.51 J/m², or less if those elements reacted in turn"]}, "run_times": ["structure search with the learned potential PET-MAD, 3 runs (118 to 162 atoms): 724 to 1,000 s each on 16 vCPUs (AMD EPYC).", "r²SCAN relaxation in our DFT code, 2 runs (132 to 162 atoms): 83 to 209 s each on 16 vCPUs (AMD EPYC, Intel Xeon).", "r²SCAN single point in our DFT code (132 atoms): 549 s on 16 vCPUs (Intel Xeon).", "r²SCAN single point in our DFT code (162 atoms): 232 s on 16 vCPUs (Intel Xeon)."]}